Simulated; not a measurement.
{"fragment": "H", "formula": "H", "covered_by": "Ru*, 24 in the cell, or 22.3 a nm²", "face": "RuAl(100)", "about": "Part of a network of reactions for the thermal atomic layer deposition of RuAl on itself. The slab was cut from the crystal at rev-vdW-DF2's lattice (a = 2.993 Å), and is 8.8 Å thick, with its lowest 57% of atoms held and Al outermost. In rev-vdW-DF2 it had the lowest surface energy of 8 endings of 5 low-index faces that aren't polar, each in its smallest cell, at chemical potentials midway between those of the film's equilibria with its two neighbouring solids. In rev-vdW-DF2's tests of this slab with Cl, CO and an adatom, a finer k-mesh than the energies' moved an energy of adsorption by up to 0.02 eV (0.9%), a wider cell (where the site was the same) by 0.02 eV (0.9%), and more held layers by 0.02 eV (1.2%), where the percentages are of those energies' mean size.", "method": "Plane-wave PAW DFT in our DFT code. rev-vdW-DF2 made the structures and vibrations, from starts that learned potentials proposed, and r²SCAN+rVV10, optB88-vdW and RPBE are single points on those structures. optB88-vdW is close kin to rev-vdW-DF2, so their agreement shows little. RPBE has no dispersion, so it binds large fragments too weakly, to the slab and to each other. A star marks what is adsorbed. Energies are electronic, with no zero-point energy unless they say so. PET-MAD ran with D3 dispersion. The slab is Al48Ru36, with its lowest 48 atoms held, in a cell of 1.07 nm² by 27.5 Å, with a dipole correction. Its k-mesh is 2×2 shifted for structures and 3×3 for energies, which are extrapolated from a Gaussian smearing of 0.2 eV. Each energy had a search for lower electronic states. rev-vdW-DF2's also tested for a magnet, and the other methods have spin only where it found one. In a bond or a structure the slab's atoms are marked (s) and the layer's (l), and z is from the slab's highest atom under the layer alone. Atoms count as bonded within 1.22 times the sum of their covalent radii plus 0.1 Å, and hollows of different stacking aren't told apart. Wavenumbers are with the slab held still, so by the reduced mass the stretch of a bond to one of its atoms is too low, by up to about half where that atom is much the lighter. The layer is held still too, so the stretch of a heavy atom's bond to one of its light atoms can be several times too low. The layer serves as the surface. Its atoms stay near their places in the lowest arrangement found in which all touch the slab, and none of the slab's moves by over about 1.8 Å. Each energy is taken against that layer alone. Whatever the equation names is added to the whole layer. Whether such a layer would form, or last at a process's temperature, isn't tested here.", "the_layer_alone_in_rev-vdW-DF2": {"copies_by_their_bonds": {"Ru to 4 Al and 1 Ru": 12, "Ru to 1 Al": 12}, "contacts_of_bonding_length_between_copies": {"Ru–Ru": 96}}, "known_errors": ["Against 9 binding energies of H, O and small molecules on Ru, Rh and Ir, derived from measurements, the mean absolute error was 0.33 eV (29% of the mean size) in rev-vdW-DF2, 0.49 (43%) in r²SCAN+rVV10, 0.33 (29%) in optB88-vdW and 0.29 (25%) in RPBE. In rev-vdW-DF2, all of them were too strong. RPBE's error is mostly that of NH₃ and two alkanes, which it binds too weakly or not at all. In rev-vdW-DF2, 7 differences between them of over 0.2 eV (0.61 on average) were 25% off, and 100% had the right sign. So rev-vdW-DF2 missed our pass mark (0.2 eV and 25%, with differences under 50% off and 85% right in sign). Trends between faces are barely tested. No measured case had a halogen, a precursor or a large ligand, or was on Mo or a compound.", "That check is of clean faces. Among spectators only two values were checked, water's binding among O on Ru and CO's barrier to burning among O on Rh (with 0.44 of a layer, against the measured 0.5), and the mean absolute error was 0.18 eV (20% of the mean size) in rev-vdW-DF2, 0.33 (37%) in r²SCAN+rVV10, 0.18 (21%) in optB88-vdW and 0.27 (30%) in RPBE. These are too few for a pass.", "A lower arrangement may exist. A fragment that is no step's reactant has seldom had such a start.", "Of 161 random states and tops on covered faces, a search twice as long from another seed found one lower by over 0.1 eV for 29 (18%), by 1.12 eV at most, and only a higher one for 25. It found one for 1 of the 2 that had none.", "In 14 random cases with no spin in the narrower cells, VASP's r²SCAN+rVV10 gave the saddles' heights over their two ends within 0.008 eV of this program's on average (1.0% of their mean size), and 0.04 eV at worst."], "search": "The learned potential PET-MAD relaxed 32 starts. Another learned potential relaxed the lowest again, with more starts. DFT relaxed 4 of the proposed structures.", "reaction": "0.5 H2(g) → H*", "its_energy_eV": {"covered": {"r²SCAN+rVV10": -0.89, "optB88-vdW": -1.08, "RPBE": -0.26, "signs": "agree"}, "clean": {"rev-vdW-DF2": -0.19, "r²SCAN+rVV10": -0.1, "optB88-vdW": -0.25, "RPBE": -0.16}}, "rise_from_the_clean_face_eV": {"r²SCAN+rVV10": -0.79, "optB88-vdW": -0.83, "RPBE": -0.1, "signs": "agree"}, "in_rev-vdW-DF2": {"bonded": "H to 2 Ru", "bonded_on_the_clean_face": "H to 1 Al", "bonds_to_the_slab_Å": {"H1–Ru(l)": [1.79, 1.85]}, "bader_charge_e": -0.26, "work_function_eV": {"the_layer_alone": 5.1, "with_it": 5.08}, "moment_of_the_cell_μB": {"the_layer_alone": 11.41, "with_it": 3.39}, "wavenumbers_cm-1": "406 845 1344", "structure_Å": "H1 0.00 0.00 4.53; Ru(l) -0.75 -1.13 3.27; Ru(l) 0.80 1.02 3.29"}, "doubts": ["Some of these results are doubtful; see the notes after them."], "notes_on_the_results": {"doubts": ["H* moves distant atoms of the slab or the layer by up to 0.48 Å, so its energy may include a change of the face itself.", "H* has a moment in r²SCAN+rVV10 that differs from rev-vdW-DF2's by over 2 μB, so that energy may include the slab's own magnetism.", "The layer itself may not last. In rev-vdW-DF2 a structure of it in which a copy rose out of contact with the slab lay 0.42 eV lower, and was set aside.", "The layer alone has a moment in r²SCAN+rVV10 that differs from rev-vdW-DF2's by over 2 μB, so that energy may include the slab's own magnetism."]}, "run_times": ["a search for a fragment's layers with the learned potential PET-MAD (109 atoms): 1,472 s on 16 vCPUs (AMD EPYC).", "anneals by molecular dynamics, and relaxations with a learned potential, and not DFT (108 atoms): 94 s on one shared H100.", "relaxations with a learned potential, and not DFT, 2 runs (108 to 109 atoms): 1 to 5 s each on one shared H100.", "rev-vdW-DF2 relaxation of a slab in our DFT code, 8 runs (108 to 109 atoms): 149 to 945 s each on 16 vCPUs (AMD EPYC, Intel Xeon).", "rev-vdW-DF2 single point on a slab in our DFT code, with a search for lower electronic states, 3 runs (108 to 109 atoms): 185 to 772 s each on 32 vCPUs (AMD EPYC, Intel Xeon).", "a search for a fragment's poses with the learned potential PET-MAD (109 atoms): 61 s on 16 vCPUs (AMD EPYC).", "r²SCAN+rVV10 single point on a slab in our DFT code, with a search for lower electronic states, 2 runs (108 to 109 atoms): 234 to 1,014 s each on 32 vCPUs (AMD EPYC).", "optB88-vdW single point on a slab in our DFT code, with a search for lower electronic states, 2 runs (108 to 109 atoms): 193 to 251 s each on 32 vCPUs (AMD EPYC).", "RPBE single point on a slab in our DFT code, with a search for lower electronic states, 2 runs (108 to 109 atoms): 212 to 240 s each on 32 vCPUs (AMD EPYC, Intel Xeon).", "rev-vdW-DF2 single point on a slab in our DFT code, with a search for lower electronic states (108 atoms): 405 s on 16 vCPUs (Intel Xeon).", "rev-vdW-DF2 force constants of an adsorbate by finite differences in our DFT code (109 atoms): 502 s on 16 vCPUs (Intel Xeon)."]}